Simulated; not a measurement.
{"formula": "ScZrCoRh", "space_group": "F-43m", "property": "magnetic moments under pressure", "method": {"name": "r²SCAN, from cells of slightly less and more volume with the shape and atoms relaxed, at 0 K", "program": "dft", "known_error": "In our tests of r²SCAN on three strongly magnetic metals, the net moment's fall with pressure was within 12% of the measured one in two of them, but three times too small in YFe₂, and in 29 crystals whose d ln m/d ln V was 1 or more, another meta-GGA found no magnetic order in half, and typically differed by a factor of two in the rest."}, "notes": ["The remaining notes are on the crystal's structure and ground state.", "r²SCAN puts the magnetic metals Cr, Fe and Co too low in energy beside many of their compounds, so one that has been made can seem unstable, most of all where that element is among its competing phases.", "r²SCAN can give a metal moments that are too large, or that the real one lacks, and can choose the wrong order."], "structure": {"cell": {"a": 6.448}, "sites": [["Sc", "4a", 0, 0, 0], ["Zr", "4b", 0.5, 0.5, 0.5], ["Co", "4c", 0.25, 0.25, 0.25], ["Rh", "4d", 0.75, 0.75, 0.75]], "relaxed_in": "r²SCAN", "starting_structure": "a calculated one from the Alexandria database"}, "values": {"log_moment_slope_with_log_volume": 1.37, "hydrostatic_bulk_modulus_GPa": 141}, "ground_state": {"method": "r²SCAN", "program": "dft", "energy_above_hull_meV_per_atom": 57, "magnetic_order": "ferromagnetic"}, "notes_on_the_results": {"notes": ["With 2% less and more volume (steps of 0.02 in ln V), and the shape and atoms relaxed, in the same magnetic order, the pressure changes by +2.93 and −2.70 GPa, which is a bulk modulus of 141 GPa.", "The integral of the spin density's size, which is 0.65 μB per atom, changes by −2.78% when squeezed and by +2.70% when stretched, so d ln m/d ln V is 1.37. The net moment changes by −0.003 and +0.004 μB per formula unit."]}, "run_times": {"this_property": ["r²SCAN relaxation in a fixed cell, 3 runs (4 atoms, 15×15×15 k-mesh, spin-polarised, 1 step): 10 to 13 s each on 16 vCPUs (Intel Xeon), summing to 35 s."]}}